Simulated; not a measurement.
{"subject": "Diffusion of one Co adatom on two layers of pseudomorphic Co on Cu(100)", "series": ["Adatoms on two layers of pseudomorphic Co on Cu(100), in which the adatom changes", "Co adatoms on Cu(100), with a pseudomorphic cap beneath them, in which the cap changes"], "substrate": "The cell has Co₃₂Cu₆₄ and one adatom, in 10.08 × 10.08 Å at 90°, and is 24.4 Å high. It was cut from the fcc crystal (a = 3.564 Å in PBEsol), with close-packed rows along x, and its lowest 32 atoms are held. The added element's arrangement is a chosen model, begun on the sites that continue the metal's own stacking, and wasn't compared with others, such as mixed, clustered or misfitted ones. In PBEsol the slab's moments of over 0.3 μB are all parallel. The clean slab was relaxed in each semilocal method, also from one random shake, which found nothing lower by over 0.02 eV. No other reconstruction was tried, whatever the real face does.", "method": {"PBEsol": "Plane-wave PAW in the DFT code, with a cutoff of 420 eV (the middle of a smooth one), 3 × 3 k-points centred on Γ, Gaussian smearing of 0.15 eV extrapolated to zero, and a dipole correction. Spin is collinear, with a free moment. Each site and saddle is converged to 0.03 eV/Å on DFT's own forces, and each saddle's DFT curvature along its path is negative or nearly zero, unless a doubt says otherwise. Forces had an SCF tolerance of 1e-6 eV an atom, which is looser than the default. Each energy had the default, and the program's search for lower electronic states. In a magnetic slab that search keeps the order of the slab's moments.", "r²SCAN+rVV10": "Converged in the same way at its own lattice constant (-0.1%), with a cutoff of 510 eV. Its points began at PBEsol's, and it had no search of its own for other sites or paths.", "RPBE": "Converged in the same way at its own lattice constant (+3.1%), with a cutoff of 420 eV. Its points began at PBEsol's, and it had no search of its own for other sites or paths.", "search": "The learned potential PET-OMat-S v1.0.0, corrected to this case's 14 PBEsol points, proposed the structures. From 5 unlike places it found 1 site and traced 1 path between sites, and 2 exchanges with one surface atom, of which DFT followed the lowest if it came within about 0.6 eV of the hops. Every energy here is DFT's, but which sites a saddle joins, and the stability of each point in other directions, rest on that corrected potential.", "left_out": "The energies have no zero-point or thermal part, and no spin–orbit coupling. The cell is neutral, and the surface has no defects but those named."}, "known_errors": ["No measurement on a strained, capped, alloyed or partly covered metal was compared. Against 87 measured barriers on flat faces, mostly of metals, r²SCAN+rVV10's median error is 26% (0.08 eV), more often too high than too low, which misses our mark of 20%. Between cases that share an adatom or a substrate and differ by over 0.1 eV, it has the right order in 169 of 186 pairs, with a mean error of 47% of the mean difference. The measurements have errors too, and those of different laboratories sometimes differ severalfold. On the 67 that all three have, the median errors are 25% in r²SCAN+rVV10, 26% in PBEsol and 19% in RPBE.", "Against 26 measured adsorption energies of metal atoms, nearly all on metals, r²SCAN+rVV10's median error is 26% (0.53 eV; always guessing the measured median gives 15%), and it binds too strongly in 21. That misses our mark of 10%.", "A harder search from other starts, begun on another potential, was made for 24 random cases of this sort. It changed none of 31 barriers by over 0.03 eV, and 2 more had a value in only one of the searches. Rearranged structures are only met by chance, and it met one over 0.1 eV below the usual search's lowest in 1 of those cases. In one its lowest site was 1.6 eV (20%) higher.", "In 15 random cases on flat metals, two more layers with a finer k-mesh and more vacuum changed barriers by a mean of 0.01 eV (2% of their mean size) and at most 0.03 eV, and adsorption energies by a mean of 0.04 eV (1% or less of their mean size) and at most 0.14 eV. In 1 case the larger cell gave no barrier. In one more the two cells' lowest sites were unlike structures, 2.8 eV apart.", "In 11 random cases on flat metals, a wider cell changed barriers by a mean of 0.01 eV (3% of their mean size) and at most 0.07 eV, and adsorption energies by a mean of 0.04 eV (1% of their mean size) and at most 0.11 eV. In one more the two cells' lowest sites were unlike structures, 1.1 eV apart."], "meanings": "An adsorption energy is from the clean slab and the free atom, and is negative where the atom binds. A barrier for hopping is the highest saddle on the lowest route that was found from the adatom's lowest site to a copy of it, less that site's energy. A structure counts as rearranged, and not as a site, if an atom of the slab has left its place, or if the adatom lies over 2 Å below where it would touch the slab from above (by covalent radii). In an exchange the adatom takes a surface atom's place, and that atom becomes the adatom. Its barrier also counts from the lowest site.", "energies_eV": {"barrier for hopping, in the easiest direction": {"PBEsol": 0.798, "r²SCAN+rVV10": 0.763, "RPBE": 0.714}, "barrier for exchange with a surface atom": {"PBEsol": 0.803, "r²SCAN+rVV10": 1.294, "RPBE": 0.795}, "adsorption energy": {"PBEsol": -5.006, "r²SCAN+rVV10": -4.001, "RPBE": -3.681}}, "agreement_between_methods": ["The barrier for hopping spans 0.084 eV among these 3 methods, or 11% of their mean size.", "The adsorption energy spans 1.325 eV among these 3 methods, or 31% of their mean size.", "Of the easiest hop and exchange, the easiest hop is lower in r²SCAN+rVV10 and RPBE, while the two lie within 0.02 eV in PBEsol.", "They agree on the sign of each energy that more than one of them gives."], "rates_per_second": {"about": "At 25, 100, 250 and 400 °C, for crossing one copy of that saddle from the site that its barrier counts from, by transition-state theory with no tunnelling or recrossing. Every method takes PBEsol's prefactors, which treat the adatom alone, on a held slab, as a quantum harmonic oscillator. The prefactors haven't been checked against measurements, and an error of 0.1 eV in a barrier changes a rate 49-fold at 25 °C and 5.6-fold at 400 °C.", "hopping, in the easiest direction": {"prefactor": "3.7e12, 3.7e12, 3.7e12, 3.7e12 (from vibrations of 4.2, 4.2 and 6.5 THz at the site, and 4.3 and 7.4 THz across the saddle)", "PBEsol": "1.2e-1, 6.2e1, 7.6e4, 3.9e6", "r²SCAN+rVV10": "4.7e-1, 1.8e2, 1.6e5, 7.2e6", "RPBE": "3.2e0, 8.4e2, 4.9e5, 1.7e7", "fastest_over_slowest": "26, 14, 6.4, 4.3"}, "exchange with a surface atom": {"prefactor": "3.7e12, 3.7e12, 3.7e12, 3.7e12 (assumed to be that for hopping in the easiest direction, so these rates may be tenfold off or more)", "PBEsol": "9.9e-2, 5.3e1, 6.8e4, 3.6e6", "r²SCAN+rVV10": "5.0e-10, 1.2e-5, 1.3e0, 7.6e2", "RPBE": "1.4e-1, 6.8e1, 8.1e4, 4.1e6", "fastest_over_slowest": "2.7e8, 5.5e6, 6.4e4, 5.4e3"}}, "routes_in_PBEsol": {"barrier for hopping, in the easiest direction": "Routes of this height span the whole plane. On the corrected potential one of them has 1 move, of 2.5 Å, and advances by (0.0, 2.5) Å.", "barrier for exchange with a surface atom": "On the corrected potential the Co atom that is pushed out ends 3.6 Å from where the adatom was."}, "sites_and_saddles_in_PBEsol": {"lowest site": {"place": "a fourfold hollow", "nearest_neighbours_A": "4 Co at 2.30", "height_over_the_clean_slab's_outermost_atom_A": 1.5, "most_displaced_atom_of_the_slab": "Co, by 0.05 Å", "adatom's_Bader_charge_e": -0.01, "adatom's_Hirshfeld_moment_muB_along_the_top_layer's": 2.1, "change_in_the_work_function_eV": -0.23, "atoms_around_the_adatom_A": "Co 0.00 0.00 0.00; Co -1.26 1.26 -1.45; Co 1.26 1.26 -1.45; Co -1.26 -1.26 -1.45; Co 1.26 -1.26 -1.45; Co 0.00 0.00 -3.05; Co 0.00 2.51 -3.03; Co 2.51 0.00 -3.03; Co -2.51 0.00 -3.03; Co 0.00 -2.51 -3.03"}, "saddle of the hop": {"energy_over_the_lowest_site_eV": 0.798, "place": "a bridge", "nearest_neighbours_A": "2 Co at 2.16", "height_over_the_clean_slab's_outermost_atom_A": 1.67, "most_displaced_atom_of_the_slab": "Co, by 0.08 Å", "adatom's_Bader_charge_e": 0.05, "adatom's_Hirshfeld_moment_muB_along_the_top_layer's": 2.13, "change_in_the_work_function_eV": -0.31, "adatom's_rough_share_of_the_motion_along_the_path": 0.93, "atoms_around_the_adatom_A": "Co 0.00 0.00 0.00; Co 0.00 -1.27 -1.74; Co 0.00 1.27 -1.74; Co -2.46 -1.24 -1.62; Co 2.46 -1.24 -1.62; Co -2.46 1.24 -1.62; Co 2.46 1.24 -1.62; Co 1.29 0.00 -3.26; Co -1.29 0.00 -3.26; Co 0.00 -3.76 -1.68; Co 0.00 3.76 -1.68"}, "saddle of the exchange": {"energy_over_the_lowest_site_eV": 0.803, "nearest_neighbours_A": "1 Co at 2.19, 2 Co at 2.21, 1 Co at 2.29, 2 Co at 2.62", "height_over_the_clean_slab's_outermost_atom_A": 0.52, "most_displaced_atom_of_the_slab": "Co, by 1.45 Å, with its neighbours 1 Co at 2.19, 2 Co at 2.20, 1 Co at 2.32, 1 Co at 2.46 Å", "adatom's_Bader_charge_e": -0.04, "adatom's_Hirshfeld_moment_muB_along_the_top_layer's": 1.72, "change_in_the_work_function_eV": 0.17, "adatom's_rough_share_of_the_motion_along_the_path": 0.3, "atoms_around_the_adatom_A": "Co 0.00 0.00 0.00; Co -1.54 -1.54 0.23; Co 2.04 -0.71 -0.48; Co -0.71 2.04 -0.48; Co 0.64 0.64 -2.10; Co 0.46 -1.79 -1.86; Co -1.79 0.47 -1.86; Co 1.83 1.84 -0.47; Co -1.95 -1.95 -2.01; Co -0.57 -3.39 -0.45; Co -3.39 -0.57 -0.45; Co 1.84 -3.16 -0.56; Co -3.16 1.84 -0.56; Co 3.13 0.61 -2.07; Co 0.61 3.13 -2.07; Cu -0.67 -0.67 -3.82"}}, "clean_surface": {"work_function_eV": {"PBEsol": 4.62, "r²SCAN+rVV10": 4.46, "RPBE": 4.18}, "top_layer's_d_band_centre_from_the_Fermi_level_eV": {"PBEsol": {"Co": -1.38}}, "largest_Hirshfeld_moment_of_an_atom_muB": {"PBEsol": 1.8, "r²SCAN+rVV10": 1.96, "RPBE": 1.87}}, "free_atom": {"moment_muB": {"PBEsol": 3.0, "r²SCAN+rVV10": 3.0, "RPBE": 3.0}}, "run_times": ["r²SCAN+rVV10 relaxation of a bulk metal in the DFT code (1 atoms): 8 s on 8 vCPUs (AMD EPYC).", "r²SCAN+rVV10 relaxation of a clean slab (96 atoms): 683 s on 16 vCPUs (AMD EPYC).", "PBEsol relaxation of a bulk metal in the DFT code (1 atoms): 7 s on 8 vCPUs (AMD EPYC).", "PBEsol relaxation of a clean slab, 2 runs (96 atoms): 66 to 323 s each on 16 vCPUs (AMD EPYC).", "search for sites and paths on the learned potential PET-OMat-S v1.0.0 (97 atoms): 105 s on 8 vCPUs (Intel Xeon).", "PBEsol single points that steer the search in the DFT code, 2 runs (97 atoms): 594 to 1,211 s each on 16 vCPUs (Intel Xeon, Intel Xeon 6975P-C).", "search for sites and paths on the learned potential PET-OMat-S v1.0.0, corrected to the DFT points so far, 2 runs (97 atoms): 166 to 187 s each on 8 vCPUs (AMD EPYC, Intel Xeon).", "PBEsol points that settle a minimum, and its search for lower states, in the DFT code (97 atoms): 669 s on 16 vCPUs (AMD EPYC).", "PBEsol points that settle a saddle, and its search for lower states, in the DFT code, 2 runs (97 atoms): 1,129 to 1,144 s each on 16 vCPUs (AMD EPYC, Intel Xeon 6975P-C).", "PBEsol single point of a clean slab, with the search for lower states, in the DFT code (96 atoms): 542 s on 16 vCPUs (AMD EPYC).", "PBEsol states of a free atom in the DFT code (1 atoms): 26 s on 8 vCPUs (AMD EPYC).", "PBEsol single points for the adatom's vibrations in the DFT code, 2 runs (97 atoms): 526 to 530 s each on 16 vCPUs (AMD EPYC).", "r²SCAN+rVV10 single point of a clean slab, with the search for lower states, in the DFT code (96 atoms): 1,001 s on 16 vCPUs (AMD EPYC).", "r²SCAN+rVV10 states of a free atom in the DFT code (1 atoms): 152 s on 8 vCPUs (AMD EPYC).", "r²SCAN+rVV10 points that settle a minimum, and its search for lower states, in the DFT code (97 atoms): 1,356 s on 32 vCPUs (AMD EPYC).", "r²SCAN+rVV10 points that settle a saddle, and its search for lower states, in the DFT code, 2 runs (97 atoms): 3,107 to 3,865 s each on 32 vCPUs (AMD EPYC 9755).", "RPBE relaxation of a bulk metal in the DFT code (1 atoms): 6 s on 8 vCPUs (AMD EPYC).", "RPBE relaxation of a clean slab, 2 runs (96 atoms): 66 to 321 s each on 16 vCPUs (AMD EPYC).", "RPBE single point of a clean slab, with the search for lower states, in the DFT code (96 atoms): 498 s on 16 vCPUs (AMD EPYC).", "RPBE states of a free atom in the DFT code (1 atoms): 30 s on 8 vCPUs (AMD EPYC).", "RPBE points that settle a minimum, and its search for lower states, in the DFT code (97 atoms): 1,430 s on 16 vCPUs (Intel Xeon 6975P-C).", "RPBE points that settle a saddle, and its search for lower states, in the DFT code, 2 runs (97 atoms): 1,117 to 1,630 s each on 16 vCPUs (Intel Xeon, Intel Xeon 6975P-C)."]}